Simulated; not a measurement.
{"formula": "Ca5TiSn4(BO3)10", "space_group": "P-1", "property": "electric field gradients and quadrupole couplings", "method": {"name": "r²SCAN", "program": "dft", "known_error": "In our tests on 74 crystals, 83 quadrupole couplings of various elements lay typically 10% from the measured ones, and within 25% four times in five, though small ones can be far off."}, "notes": ["The gradients are for atoms at rest. Vzz is the tensor's principal value of largest size. A coupling is the size of eQVzz/h, for the isotope's tabulated quadrupole moment Q (Stone, IAEA, INDC(NDS)-0833, 2021). A site's number counts its element's sites in the structure's order.", "Spin–orbit coupling is left out, which can move the gradients at and beside Sn. In our tests it moved some heavy elements' by next to nothing, and Bi's in Bi₂Se₃ by over half.", "The remaining notes are on the crystal's structure and ground state.", "In a wide-gap oxide of Ti, V, Nb, Ta, Mo or W, the gap in r²SCAN is typically 0 to 15% below the measured edge of absorption, by our tests."], "caution": "Some of these results are doubtful; see the notes after them.", "values": {"sites": {"Ca1": {"Vzz_1e21_V_per_m2": -2.31, "asymmetry": 0.54, "isotope": "43Ca", "quadrupole_coupling_size_MHz": 2.28, "highest_NQR_line_MHz": 0.474}, "Ca2": {"Vzz_1e21_V_per_m2": -2.2, "asymmetry": 0.13, "isotope": "43Ca", "quadrupole_coupling_size_MHz": 2.17, "highest_NQR_line_MHz": 0.464}, "Ca3": {"Vzz_1e21_V_per_m2": -2.01, "asymmetry": 0.32, "isotope": "43Ca", "quadrupole_coupling_size_MHz": 1.99, "highest_NQR_line_MHz": 0.421}, "Ti": {"Vzz_1e21_V_per_m2": -0.85, "asymmetry": 0.86, "isotope": "49Ti", "quadrupole_coupling_size_MHz": 5.06, "highest_NQR_line_MHz": 0.999}, "Sn1": {"Vzz_1e21_V_per_m2": -0.92, "asymmetry": 0.54}, "Sn2": {"Vzz_1e21_V_per_m2": -0.82, "asymmetry": 0.4}, "B1": {"Vzz_1e21_V_per_m2": 2.75, "asymmetry": 0.01, "Vzz_axis": "at 88° to its shortest bond (to O)", "isotope": "11B", "quadrupole_coupling_size_MHz": 2.7, "highest_NQR_line_MHz": 1.35}, "B2": {"Vzz_1e21_V_per_m2": 2.76, "asymmetry": 0.01, "Vzz_axis": "at 89° to its shortest bond (to O)", "isotope": "11B", "quadrupole_coupling_size_MHz": 2.71, "highest_NQR_line_MHz": 1.36}, "B3": {"Vzz_1e21_V_per_m2": 2.76, "asymmetry": 0.0, "Vzz_axis": "at 88° to its shortest bond (to O)", "isotope": "11B", "quadrupole_coupling_size_MHz": 2.71, "highest_NQR_line_MHz": 1.36}, "B4": {"Vzz_1e21_V_per_m2": 2.76, "asymmetry": 0.0, "Vzz_axis": "at 89° to its shortest bond (to O)", "isotope": "11B", "quadrupole_coupling_size_MHz": 2.71, "highest_NQR_line_MHz": 1.35}, "B5": {"Vzz_1e21_V_per_m2": 2.77, "asymmetry": 0.02, "Vzz_axis": "at 88° to its shortest bond (to O)", "isotope": "11B", "quadrupole_coupling_size_MHz": 2.72, "highest_NQR_line_MHz": 1.36}, "O1": {"Vzz_1e21_V_per_m2": -7.66, "asymmetry": 0.97, "isotope": "17O", "quadrupole_coupling_size_MHz": 4.74, "highest_NQR_line_MHz": 1.26}, "O2": {"Vzz_1e21_V_per_m2": 7.59, "asymmetry": 0.99, "isotope": "17O", "quadrupole_coupling_size_MHz": 4.7, "highest_NQR_line_MHz": 1.24}, "O3": {"Vzz_1e21_V_per_m2": -7.53, "asymmetry": 0.99, "isotope": "17O", "quadrupole_coupling_size_MHz": 4.66, "highest_NQR_line_MHz": 1.23}, "O4": {"Vzz_1e21_V_per_m2": -7.49, "asymmetry": 0.98, "isotope": "17O", "quadrupole_coupling_size_MHz": 4.64, "highest_NQR_line_MHz": 1.23}, "O5": {"Vzz_1e21_V_per_m2": 5.53, "asymmetry": 0.97, "isotope": "17O", "quadrupole_coupling_size_MHz": 3.42, "highest_NQR_line_MHz": 0.909}, "O6": {"Vzz_1e21_V_per_m2": 7.53, "asymmetry": 0.98, "isotope": "17O", "quadrupole_coupling_size_MHz": 4.66, "highest_NQR_line_MHz": 1.24}, "O7": {"Vzz_1e21_V_per_m2": -7.56, "asymmetry": 1.0, "isotope": "17O", "quadrupole_coupling_size_MHz": 4.68, "highest_NQR_line_MHz": 1.24}, "O8": {"Vzz_1e21_V_per_m2": 7.49, "asymmetry": 1.0, "isotope": "17O", "quadrupole_coupling_size_MHz": 4.64, "highest_NQR_line_MHz": 1.23}, "O9": {"Vzz_1e21_V_per_m2": -7.66, "asymmetry": 0.95, "isotope": "17O", "quadrupole_coupling_size_MHz": 4.74, "highest_NQR_line_MHz": 1.27}, "O10": {"Vzz_1e21_V_per_m2": 5.65, "asymmetry": 0.88, "isotope": "17O", "quadrupole_coupling_size_MHz": 3.5, "highest_NQR_line_MHz": 0.944}, "O11": {"Vzz_1e21_V_per_m2": 7.52, "asymmetry": 0.99, "isotope": "17O", "quadrupole_coupling_size_MHz": 4.66, "highest_NQR_line_MHz": 1.23}, "O12": {"Vzz_1e21_V_per_m2": 5.45, "asymmetry": 0.98, "isotope": "17O", "quadrupole_coupling_size_MHz": 3.37, "highest_NQR_line_MHz": 0.895}, "O13": {"Vzz_1e21_V_per_m2": 7.54, "asymmetry": 1.0, "isotope": "17O", "quadrupole_coupling_size_MHz": 4.67, "highest_NQR_line_MHz": 1.24}, "O14": {"Vzz_1e21_V_per_m2": -7.36, "asymmetry": 1.0, "isotope": "17O", "quadrupole_coupling_size_MHz": 4.56, "highest_NQR_line_MHz": 1.21}, "O15": {"Vzz_1e21_V_per_m2": 7.42, "asymmetry": 0.99, "isotope": "17O", "quadrupole_coupling_size_MHz": 4.59, "highest_NQR_line_MHz": 1.22}}}, "structure": {"cell": {"a": 4.857, "b": 6.029, "c": 18.91, "alpha": 96.89, "beta": 97.36, "gamma": 90.03}, "sites": [["Ca", "1a", 0, 0, 0], ["Ca", "2i", 0.2019, 0.8021, 0.4006], ["Ca", "2i", 0.4033, 0.6017, 0.8044], ["Ti", "1e", 0.5, 0.5, 0], ["Sn", "2i", 0.1039, 0.9011, 0.1995], ["Sn", "2i", 0.3016, 0.6986, 0.6014], ["B", "2i", 0.0437, 0.4754, 0.0936], ["B", "2i", 0.1499, 0.3299, 0.3028], ["B", "2i", 0.247, 0.2733, 0.4955], ["B", "2i", 0.3483, 0.1271, 0.7051], ["B", "2i", 0.4464, 0.076, 0.8976], ["O", "2i", 0.0333, 0.414, 0.8442], ["O", "2i", 0.0569, 0.1623, 0.443], ["O", "2i", 0.0681, 0.1418, 0.7092], ["O", "2i", 0.1303, 0.6539, 0.693], ["O", "2i", 0.1578, 0.633, 0.9565], ["O", "2i", 0.1601, 0.3848, 0.5564], ["O", "2i", 0.242, 0.2165, 0.2429], ["O", "2i", 0.2537, 0.9625, 0.8462], ["O", "2i", 0.2755, 0.9493, 0.1083], ["O", "2i", 0.3201, 0.4578, 0.0848], ["O", "2i", 0.3374, 0.4409, 0.356], ["O", "2i", 0.366, 0.1983, 0.9574], ["O", "2i", 0.4406, 0.0143, 0.6452], ["O", "2i", 0.4653, 0.7611, 0.2416], ["O", "2i", 0.474, 0.7444, 0.5099]], "relaxed_in": "r²SCAN", "starting_structure": "a calculated one from the Materials Project"}, "ground_state": {"method": "r²SCAN", "program": "dft", "energy_above_hull_meV_per_atom": 3, "magnetic_order": "none"}, "notes_on_the_results": {"notes": ["By Löwdin's projections, B2's p orbital along the axis of Vzz holds 0.51 electrons, and the two across it 0.64 each on average; B3's p orbital along the axis of Vzz holds 0.51 electrons, and the two across it 0.64 each on average; B5's p orbital along the axis of Vzz holds 0.51 electrons, and the two across it 0.64 each on average. These counts move charge from anions to cations, so they compare only between sites with like neighbours, and to about 0.03 electron. In our tests an imbalance of under 0.2 electron followed the gradient poorly.", "Where the asymmetry is near 1, Vzz's sign and axis say little."]}, "run_times": {"this_property": ["r²SCAN single point with electric field gradients (50 atoms, 72 k-points): 40 s on 16 vCPUs (Intel Xeon).", "r²SCAN single point (50 atoms, 72 k-points): 48 s on 16 vCPUs (AMD EPYC).", "Together these used 23 vCPU-minutes."]}}